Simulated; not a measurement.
{"formula": "La7CuBr12", "space_group": "R-3", "property": "plasma frequency and Fermi velocity", "method": {"name": "r²SCAN+rVV10", "program": "The DFT code and BoltzTraP2 26.3.1", "known_error": "In our tests on 28 metals, its plasma frequencies missed the measured ones by 13% in the median and were mostly too high, most of all in the magnets Fe and FeSn, at 1.7 and 2.6 times the measured."}, "notes": ["BoltzTraP2 interpolated the bands from 464 irreducible k-points. The sums over the Fermi surface are at 300 K, without spin–orbit coupling. The plasma frequency is Drude's, unscreened. All electrons are taken to have one mean free path λ, which isn't calculated. Correlations that make electrons heavier are left out.", "The remaining notes are on the crystal's structure and ground state.", "r²SCAN binds monovalent Cu in halides too weakly against divalent Cu and the metal, by 0.3 to 0.5 eV for each Cu atom in our tests against measurement. So it makes the real CuCl, CuBr and CuI unstable, and halides with less Cu too stable."], "values": {"plasma_frequency_eV": 1.05, "rms_fermi_velocity_1e5_m_per_s": 1.78, "resistivity_times_mean_free_path_1e-16_ohm_m2": 91.4, "lowest_plasma_frequency_eV": 0.54, "highest_plasma_frequency_eV": 1.65, "resistivity_times_mean_free_path_along_best_axis_1e-16_ohm_m2": 41.5, "resistivity_times_mean_free_path_along_worst_axis_1e-16_ohm_m2": 228}, "structure": {"cell": {"a": 15.37, "c": 10.043}, "sites": [["La", "3a", 0, 0, 0], ["La", "18f", 0.0448, 0.1674, 0.3304], ["Cu", "3b", 0, 0, 0.5], ["Br", "18f", 0.0286, 0.5915, 0.1625], ["Br", "18f", 0.0513, 0.1922, 0.8506]], "relaxed_in": "r²SCAN+rVV10", "starting_structure": "a calculated one from the Alexandria database"}, "ground_state": {"method": "r²SCAN+rVV10", "program": "dft", "energy_above_hull_meV_per_atom": 53, "magnetic_order": "none"}, "notes_on_the_results": {"notes": ["The plasma frequency is 0.54 eV in the ab plane and 1.65 along c, with a root mean square of 1.05. On their own k-mesh, these sums have 0.45 states per eV and atom at the Fermi level.", "The resistivity times λ is 228 × 10⁻¹⁶ Ω m² in the ab plane and 41.5 along c, with a harmonic mean of 91.4."]}, "run_times": {"this_property": ["r²SCAN+rVV10 single point with band energies, 7 runs (20 atoms, 80 k-points): from 11 s (bands at 23 k-points) to 5.8 min (bands at 320 k-points) on 16 vCPUs, summing to 14 min.", "BoltzTraP2, band interpolation and Boltzmann transport, 4 runs (20 atoms, 7 bands): from 2 s (154 irreducible k-points) to 3 s (464 irreducible k-points) on 4 vCPUs, summing to 11 s.", "Together these used 3.8 vCPU-hours."]}}